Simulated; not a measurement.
{"formula": "Be2TeSe", "space_group": "I-42d", "property": "Seebeck coefficient against doping and temperature", "of": {"carriers": "electrons"}, "method": {"name": "Boltzmann equation at a constant relaxation time, on HSE06's bands with spin–orbit coupling, as our own script fitted them to its levels and r²SCAN's", "program": "The DFT code and BoltzTraP2 26.3.1"}, "notes": ["BoltzTraP2 interpolated the bands from 212 k-points that symmetry leaves distinct, and misses further points near the edges by about 1 meV.", "Each mass is that of one parabolic band with as many electrons and the same conductivity or Seebeck coefficient.", "The values without an axis are for grains of all orientations side by side.", "While one sign of carrier conducts, the coefficient depends on how the relaxation time changes with energy, and not on its length. The second set of values has scattering in proportion to the density of states, which in doped crystals missed measurements by more, nearly always falling short, and sometimes had the wrong sign.", "The highest power factor is sought among the dopings of 10¹⁷ to 10²¹ per cm³ that give the coefficient the carriers' own sign, and leave the Fermi level within 0.5 eV of the gap.", "Doping only moves the Fermi level in the static crystal's bands, which is crude at 10²¹ per cm³. Phonon drag and polarons are left out, and whether the crystal can be so doped or so heated isn't calculated.", "The remaining notes are on the crystal's structure and ground state.", "The gap in r²SCAN is typically 20 to 30% too narrow, by our tests.", "With spin–orbit coupling a gap in r²SCAN is usually too narrow, so it needn't be nearer the real one than the gap without."], "caution": "Some of these results are doubtful; see the notes after them.", "structure": {"cell": {"a": 5.412, "c": 10.811}, "sites": [["Be", "8d", 0.2779, 0.25, 0.125], ["Te", "4a", 0, 0, 0], ["Se", "4b", 0, 0, 0.5]], "relaxed_in": "r²SCAN", "starting_structure": "a calculated one from the Alexandria database"}, "values": {"net_doping_per_cm3": [1e+18, 1e+19, 1e+20, 1e+21], "seebeck_coefficient_microvolt_per_K": {"300 K": [-470, -276, -108, -27], "600 K": [-562, -365, -179, -54], "900 K": [-616, -419, -228, -80]}, "seebeck_coefficient_with_scattering_by_density_of_states_microvolt_per_K": {"300 K": [-418, -227, -74, -10], "600 K": [-510, -313, -134, -22], "900 K": [-562, -364, -176, -38]}, "seebeck_coefficient_by_axis_microvolt_per_K": {"a": {"300 K": [-469, -274, -107, -28], "600 K": [-561, -364, -179, -56], "900 K": [-617, -419, -228, -84]}, "c": {"300 K": [-474, -278, -108, -25], "600 K": [-563, -366, -179, -48], "900 K": [-616, -418, -226, -72]}}, "conductivity_over_relaxation_time_1e18_per_ohm_m_s": {"300 K": [0.08, 0.79, 7.7, 64], "600 K": [0.077, 0.76, 7.5, 63], "900 K": [0.073, 0.73, 7.2, 62]}, "conductivity_over_relaxation_time_by_axis_1e18_per_ohm_m_s": {"a": {"300 K": [0.081, 0.8, 7.7, 64], "600 K": [0.077, 0.77, 7.5, 64], "900 K": [0.074, 0.73, 7.2, 63]}, "c": {"300 K": [0.078, 0.78, 7.7, 64], "600 K": [0.076, 0.76, 7.5, 62], "900 K": [0.073, 0.73, 7.2, 59]}}, "fermi_level_above_the_conduction_band_bottom_eV": {"300 K": [-0.07, -0.01, 0.09, 0.39], "600 K": [-0.21, -0.08, 0.06, 0.38], "900 K": [-0.36, -0.18, 0.02, 0.37]}, "conductivity_mass_in_electron_masses": {"300 K": [0.35, 0.35, 0.36, 0.44], "600 K": [0.37, 0.37, 0.38, 0.45], "900 K": [0.38, 0.38, 0.39, 0.46]}, "seebeck_mass_in_electron_masses": {"300 K": [0.84, 0.84, 0.85, 0.9], "600 K": [0.85, 0.85, 0.86, 0.9], "900 K": [0.86, 0.87, 0.87, 0.93]}, "highest_power_factor_over_relaxation_time_1e10_W_per_m_K2_s": {"300 K": 9.1, "600 K": 25, "900 K": 45}, "doping_at_that_power_factor_per_cm3": {"300 K": 7e+19, "600 K": 2e+20, "900 K": 3e+20}, "seebeck_coefficient_at_that_power_factor_microvolt_per_K": {"300 K": -131, "600 K": -134, "900 K": -138}, "gap_of_these_bands_eV": 2.74}, "ground_state": {"method": "r²SCAN", "program": "dft", "energy_above_hull_meV_per_atom": 28, "magnetic_order": "none"}, "notes_on_the_results": {"notes": ["The bands are r²SCAN's, corrected by a fit to HSE06's own levels at 54 k-points. Near the edges the fit misses a point that is left out of it by about 1 meV, on average.", "The bands have a gap of 2.74 eV, against a gap of 2.43 eV in r²SCAN with spin–orbit coupling.", "Within 0.3 eV of their bottom, the conduction bands have minima at Γ (one valley) and at the zone-boundary point k = (0, 0, 1) (one valley, shared by 2 bands). Here k is in the reciprocal axes of the conventional cell. Valleys with a barrier of under 15 meV between them count as one."], "on_the_method": {"known_error": "In our only tests with gaps over 1 eV in r²SCAN, on three oxides and TiCoSb, whose gaps reach 2.2 eV, it fell short of all 14 measured coefficients, typically by a third."}}, "run_times": {"this_property": ["r²SCAN+SOC single point with band energies, 3 runs (8 atoms, 75 k-points): from 10 s (bands at 30 k-points) to 23 s (bands at 110 k-points) on 16 vCPUs (AMD EPYC), summing to 52 s.", "r²SCAN+SOC single point with band energies, 3 runs (8 atoms, 75 k-points): from 15 s (bands at 5 k-points) to 22 s (bands at 8 k-points) on 4 vCPUs (AMD EPYC), summing to 56 s.", "Gaussian-process model of a hybrid's correction to the bands, 3 runs: 1 s each on 4 vCPUs (Intel Xeon), summing to 3 s.", "HSE06+SOC single point with band energies, 2 runs (8 atoms, 32 k-points, light settings): 2.5 min (bands at 20 k-points) and 3.0 min (bands at 26 k-points) on 16 vCPUs (AMD EPYC).", "BoltzTraP2, band interpolation and Boltzmann transport (8 atoms, 18 bands, 212 irreducible k-points): 12 s on 4 vCPUs (Intel Xeon).", "BoltzTraP2, band interpolation and search for valleys (8 atoms, 18 bands, 212 irreducible k-points): 12 s on 4 vCPUs (Intel Xeon).", "Together these used 1.8 vCPU-hours."]}}